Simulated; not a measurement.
{"material": "amorphous Si₆₃B₃₇ oxynitride with 12% N", "family": "silicate glasses and oxynitrides", "design": {"base": "B", "second": "Si", "second_percent": 63, "third": null, "third_percent": 0, "fourth": null, "fourth_percent": 0, "nitrogen": 12}, "nominal_atomic_percent": {"B": 13.64, "N": 7.58, "O": 55.55, "Si": 23.23}, "method": "One cell of this glass, which learned potentials quenched from the melt and DFT then relaxed. One cell's values scatter about the glass's. Springs kept the hot anions from pairing. So fast a quench leaves more disorder than a real glass has, and the composition may really crystallise or unmix. VASP then calculated the cells in r²SCAN+rVV10 at one k-point, without spin. A cell counts as relaxed if no force is over 0.15 eV/Å. A learned potential proposes how the ions follow a strain or a field, and directions in which it slides are pinned. That can leave one cell's modulus a fifth too high. The moduli are Voigt's averages, an upper bound. Neighbours are counted within 1.32 times the cation's usual distance to its three nearest anions, and their means are over the cations. The mean bond length averages each kind of bond's median. The formation energy is from the elements' crystals and molecules, whose runs had their own cutoff and k-meshes, with no correction. The electrons' responses are plain r²SCAN's. The spectrum is of independent electrons on a finer mesh, with the empty bands raised by HSE06's shift. Tauc's line is fitted where α is 30,000 to 200,000 per cm, and no gap is given where it ends well below the cells' lowest transitions. The index is at 633 nm, from ε∞ in a finite field, with that spectrum's dispersion.", "check_against_measurements": {"summary": "Against measurements on dense films and bulk glasses of oxides and oxynitrides, this method's mean error, and its root-mean-square error in a change, were: density 1% low and 5% (45 cases); Young's modulus 18% low and 21% (29 cases); index 1% high and 3% (34 cases); dielectric constant κ 3% low and 37% (76 cases); Tauc gap 13% low and 23% (31 cases, and 1 with no value). Over amorphous materials of all sorts, they were 1% high and 2% for 50 bond lengths, and 1% high and 13% for 53 coordination numbers. No formation energy or thermal conductivity was compared.", "properties": {"density": {"bar": "met", "least_change_taken_as_resolved": "12%"}, "Young's modulus": {"bar": "missed, with an error in a change of 21% (23% among films), against a bar of 11% and 64% for predicting no change", "least_change_taken_as_resolved": "26%"}, "refractive index": {"bar": "missed, with an error in a change of 4.1% among films, against a bar of 3.5% and 19% for predicting no change", "least_change_taken_as_resolved": "7%"}, "dielectric constant κ": {"bar": "missed, with an error in a change of 37% (45% among films), against a bar of 15% and 90% for predicting no change", "least_change_taken_as_resolved": "57%"}, "Tauc gap": {"bar": "missed, with an error in a change of 23%, against a bar of 9% and 39% for predicting no change", "least_change_taken_as_resolved": "26%"}, "mean bond length": {"bar": "missed, with an error in a change of 2.7% among films, against a bar of 2% and 22% for predicting no change", "least_change_taken_as_resolved": "4%"}, "mean coordination number": {"bar": "missed, with an error in a change of 13% (15% among films), against a bar of 10% and 69% for predicting no change", "least_change_taken_as_resolved": "17%"}}}, "caution": "Some of these results are doubtful; see the notes after them.", "atoms_in_the_cell": {"B": 14, "N": 8, "O": 57, "Si": 24}, "density_g_per_cm3": 2.165, "youngs_modulus_gpa": 56.32, "mean_coordination": 3.632, "mean_bond_length_angstrom": 1.559, "formation_energy_ev_per_atom": -2.547, "static_dielectric_constant": 4.074, "refractive_index": 1.514, "tauc_gap_ev": 6.723, "bulk_modulus_gpa": 37.588, "shear_modulus_gpa": 22.523, "electronic_dielectric_constant": 2.263, "hse06_gap_between_levels_at_gamma_ev": 5.33, "failures": [], "structure_from_the_learned_potential": {"cubic_cell_side_angstrom": 11.288, "positions_angstrom": {"B": [[9.614, 8.879, 8.462], [0.72, 0.998, 7.061], [7.09, 7.757, 5.521], [0.114, 3.146, 6.119], [8.137, 1.024, 5.815], [8.662, 9.151, 0.576], [11.185, 5.322, 5.351], [4.742, 8.309, 0.433], [3.919, 2.06, 8.3], [0.142, 3.562, 3.731], [8.086, 5.401, 7.984], [2.623, 10.611, 5.232], [10.646, 8.096, 10.616], [10.373, 6.473, 8.816]], "N": [[5.697, 4.718, 3.212], [8.697, 11.23, 6.623], [10.297, 7.893, 9.252], [1.618, 10.04, 4.356], [3.604, 0.532, 2.0], [6.744, 5.631, 8.546], [10.077, 8.975, 0.362], [0.307, 4.945, 4.002]], "O": [[8.615, 2.307, 5.835], [11.006, 4.44, 6.364], [3.309, 0.471, 4.877], [9.165, 5.895, 8.62], [4.262, 3.17, 7.58], [2.57, 2.457, 3.049], [2.364, 4.668, 9.894], [8.14, 10.314, 1.096], [11.082, 3.031, 2.527], [10.764, 7.283, 2.582], [7.675, 6.361, 2.252], [2.368, 7.141, 8.806], [6.857, 6.764, 4.658], [0.208, 5.722, 8.778], [5.022, 9.628, 0.787], [8.276, 4.69, 6.851], [0.446, 2.331, 7.17], [9.576, 8.717, 7.106], [7.463, 1.33, 11.266], [5.137, 1.978, 3.798], [7.164, 5.488, 11.181], [3.957, 0.791, 7.794], [0.327, 0.313, 5.954], [7.837, 8.099, 0.283], [3.129, 9.715, 8.958], [1.163, 9.151, 1.872], [5.482, 7.264, 0.872], [10.133, 9.859, 4.743], [9.178, 1.408, 9.117], [9.779, 1.158, 1.149], [1.82, 7.362, 3.665], [7.208, 3.293, 9.619], [0.38, 7.379, 11.253], [3.635, 9.165, 2.883], [5.654, 10.763, 3.16], [0.225, 2.713, 4.828], [1.428, 0.338, 8.038], [4.682, 5.769, 6.839], [7.526, 1.215, 2.521], [11.103, 0.462, 3.272], [8.24, 4.583, 4.257], [6.288, 3.425, 5.605], [3.534, 2.231, 9.592], [4.902, 7.695, 8.678], [1.107, 1.348, 1.071], [3.152, 3.071, 0.597], [4.914, 4.417, 10.322], [3.783, 3.937, 5.174], [9.044, 10.011, 9.018], [3.66, 8.08, 10.922], [2.294, 4.93, 7.29], [7.802, 8.888, 5.181], [2.883, 10.081, 6.445], [6.999, 0.62, 8.746], [7.079, 0.666, 5.026], [11.075, 6.705, 5.347], [6.612, 7.677, 6.804]], "Si": [[7.675, 1.773, 9.738], [1.81, 5.626, 8.703], [9.015, 9.665, 5.91], [6.464, 4.71, 9.953], [8.527, 0.102, 8.314], [7.068, 5.577, 3.545], [2.076, 8.901, 3.192], [5.707, 6.681, 7.707], [3.499, 3.641, 10.41], [4.463, 10.342, 2.109], [11.255, 8.208, 1.337], [0.366, 6.63, 3.774], [5.223, 3.745, 4.4], [7.043, 6.799, 0.839], [3.747, 4.452, 6.727], [0.12, 10.832, 4.555], [7.87, 3.767, 5.612], [3.593, 1.315, 3.549], [11.077, 1.487, 2.027], [8.261, 0.634, 1.181], [2.873, 10.872, 7.872], [2.578, 1.861, 1.474], [6.419, 0.817, 3.592], [3.494, 8.167, 9.319]]}}, "structure_relaxed_by_dft": {"cubic_cell_side_angstrom": 11.236, "positions_angstrom": {"B": [[9.534, 8.792, 8.414], [0.708, 1.008, 7.041], [7.05, 7.707, 5.488], [0.071, 3.151, 6.106], [8.112, 1.032, 5.82], [8.645, 9.128, 0.55], [11.083, 5.328, 5.328], [4.727, 8.25, 0.439], [3.94, 2.035, 8.263], [0.127, 3.566, 3.709], [8.026, 5.391, 7.955], [2.612, 10.554, 5.229], [10.617, 8.047, 10.539], [10.317, 6.39, 8.799]], "N": [[5.71, 4.676, 3.139], [8.661, 11.164, 6.598], [10.242, 7.817, 9.191], [1.619, 10.011, 4.322], [3.592, 0.521, 1.995], [6.696, 5.627, 8.532], [10.06, 8.957, 0.322], [0.299, 4.947, 3.983]], "O": [[8.584, 2.321, 5.88], [10.887, 4.445, 6.34], [3.309, 0.471, 4.888], [9.124, 5.782, 8.622], [4.215, 3.154, 7.527], [2.528, 2.427, 3.05], [2.383, 4.604, 9.823], [8.119, 10.269, 1.117], [11.022, 3.034, 2.501], [10.707, 7.289, 2.545], [7.691, 6.383, 2.26], [2.339, 7.089, 8.763], [6.829, 6.676, 4.664], [0.201, 5.634, 8.784], [5.012, 9.578, 0.765], [8.177, 4.775, 6.765], [0.417, 2.341, 7.159], [9.499, 8.641, 7.056], [7.374, 1.309, 11.211], [5.11, 1.978, 3.764], [7.2, 5.451, 11.158], [3.947, 0.767, 7.757], [0.333, 0.322, 5.927], [7.82, 8.078, 0.245], [3.079, 9.667, 8.967], [1.203, 9.127, 1.836], [5.489, 7.219, 0.873], [10.08, 9.817, 4.704], [9.133, 1.362, 9.104], [9.722, 1.186, 1.102], [1.809, 7.333, 3.657], [7.193, 3.287, 9.564], [0.419, 7.341, 11.182], [3.651, 9.104, 2.879], [5.642, 10.718, 3.151], [0.194, 2.72, 4.813], [1.417, 0.35, 8.019], [4.646, 5.751, 6.808], [7.507, 1.232, 2.518], [11.033, 0.468, 3.236], [8.246, 4.531, 4.197], [6.262, 3.414, 5.555], [3.646, 2.2, 9.584], [4.861, 7.678, 8.655], [1.096, 1.339, 1.037], [3.149, 3.057, 0.619], [4.919, 4.428, 10.331], [3.765, 3.934, 5.112], [8.947, 9.913, 8.985], [3.624, 8.0, 10.907], [2.254, 4.903, 7.222], [7.747, 8.84, 5.116], [2.856, 10.01, 6.438], [6.942, 0.618, 8.687], [7.061, 0.697, 5.014], [10.955, 6.716, 5.304], [6.567, 7.658, 6.771]], "Si": [[7.626, 1.757, 9.688], [1.794, 5.568, 8.657], [8.96, 9.603, 5.863], [6.463, 4.703, 9.936], [8.472, 0.069, 8.284], [7.07, 5.54, 3.507], [2.086, 8.864, 3.176], [5.665, 6.667, 7.682], [3.526, 3.617, 10.385], [4.462, 10.284, 2.094], [11.233, 8.198, 1.299], [0.341, 6.626, 3.746], [5.205, 3.736, 4.342], [7.055, 6.78, 0.838], [3.716, 4.438, 6.669], [0.12, 10.795, 4.525], [7.845, 3.77, 5.577], [3.57, 1.298, 3.548], [11.017, 1.495, 1.991], [8.213, 0.644, 1.169], [2.849, 10.809, 7.861], [2.564, 1.836, 1.469], [6.399, 0.826, 3.586], [3.449, 8.116, 9.307]]}}, "notes_on_the_results": {"known_limit": "Over the 6 cells of amorphous Si₆₃B₃₇ oxynitride with 12% N, 5 of the 82 B atoms have only two neighbours. The learned potential's fast quench often leaves such atoms, so boron's coordination here, and the properties that depend on it, needn't be a real glass's."}, "run_times": ["melt and quench on the learned potential PET-MAD-S 1.6 (with VASP's single points, to correct its pressure), 6 runs (98 to 103 atoms): 5,316 to 6,626 s each on 4 vCPUs (AMD EPYC).", "r²SCAN+rVV10 relaxation in VASP, 6 runs (98 to 103 atoms): 258 to 943 s each on 16 vCPUs (AMD EPYC, Intel Xeon).", "r²SCAN response to a field in VASP, 4 runs (98 to 103 atoms): 578 to 1,351 s each on 16 vCPUs (AMD EPYC, Intel Xeon).", "r²SCAN+rVV10 force constants in VASP, 4 runs (98 to 103 atoms): 548 to 844 s each on 16 vCPUs (AMD EPYC).", "r²SCAN+rVV10 elastic constants in VASP, 6 runs (98 to 103 atoms): 566 to 1,457 s each on 16 vCPUs (AMD EPYC, Intel Xeon).", "HSE06 levels in VASP, 4 runs (98 to 103 atoms): 143 to 188 s each on 16 vCPUs (AMD EPYC).", "r²SCAN optical spectrum in VASP, 4 runs (98 to 103 atoms): 466 to 662 s each on 16 vCPUs (AMD EPYC).", "r²SCAN response to a field in VASP (again, by damped steps, as the Born charges had missed their sum rule), 2 runs (98 to 103 atoms): 1,045 to 1,869 s each on 16 vCPUs (AMD EPYC, Intel Xeon)."]}